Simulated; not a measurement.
{"formula": "Mg4Pd5Pt4", "space_group": "I4/m", "property": "orbital make-up of the electronic states", "method": {"name": "r²SCAN, with Löwdin's projections of the states", "program": "our DFT code", "known_error": "In our tests on 61 crystals, our DFT code and VASP agreed within 0.05 eV on a centre and 1 point on a share nine times in ten, but another choice of orbitals often changes a share by 10 to 60% of itself, and typically moves a centre by 0.1 eV, or by 0.3 for an early metal's d and 0.7 for a metal's p."}, "notes": ["Our DFT code projects the states on free atoms' orbitals, made orthogonal by Löwdin's method, and our own script averages over energy, so counts and shares are approximate.", "A shell's centre is the mean energy of the middle 80% of its filled states, over all its element's atoms, and its marks are the means around their 10% and 90% points. Its count includes its share of the bonds, so a formally empty shell has one too.", "Energies are from the Fermi level, and states are counted down to −12 eV. A shell may have gaps between its marks, so its centre is a mean and needn't be a level. Weight in a distant band can pull a mark far out, and the centre too.", "Densities of states are of both spins, and are converged to about 5%, except beside narrow peaks and in dips. Those at the Fermi level are averaged over about 0.1 eV, so beside a steep edge they take in its tail.", "The rest of the states lies in shells that aren't named, such as most elements' outer s, or in no orbital, as between the atoms. Most metals' empty p shells aren't projected on, so their neighbours' counts and shares take in part of that weight.", "These states are calculated without spin–orbit coupling, which would split Pt 5d."], "structure": {"cell": {"a": 9.976, "c": 4.002}, "sites": [["Mg", "8h", 0.1409, 0.2272, 0], ["Pd", "2a", 0, 0, 0], ["Pd", "8h", 0.3078, 0.4529, 0], ["Pt", "8h", 0.0856, 0.6124, 0]], "relaxed_in": "r²SCAN", "starting_structure": "a calculated one from the Alexandria database"}, "values": {"filled_shells": {"Pd 4d": {"electrons_per_atom": 9.5, "centre_eV": -2.67, "lower_mark_eV": -4.4, "upper_mark_eV": -0.9}, "Pt 5d": {"electrons_per_atom": 9.2, "centre_eV": -2.84, "lower_mark_eV": -5.0, "upper_mark_eV": -0.7}}, "states_at_the_fermi_level_per_eV_per_atom": 0.52, "mean_states_per_eV_per_atom_in_ranges_from_the_fermi_level": {"−1.5 to 0 eV": 1.11, "−0.3 to 0 eV": 0.8, "0 to 0.3 eV": 0.36, "0 to 1.5 eV": 0.3}, "shares_at_the_fermi_level_percent": {"Pd 4d": 41, "Pt 5d": 36, "the rest": 23}, "states_at_the_fermi_level_per_eV_per_atom_of_its_element": {"Pd 4d": 0.55, "Pt 5d": 0.61}}, "ground_state": {"method": "r²SCAN", "program": "our DFT code", "energy_above_hull_meV_per_atom": 43, "magnetic_order": "none"}, "notes_on_the_results": {"notes": ["Within 1.5 eV of the Fermi level the density of states, per eV and atom and averaged over about 0.1 eV, is highest (1.66) at −1.45 eV. Within 1.5 eV of the Fermi level it is lowest (0.24) at +0.40 eV."]}, "run_times": {"this_property": ["Our DFT code, r²SCAN single point with density of states (13 atoms, 10×10×10 k-mesh, 18×18×18 k-mesh for the density of states): 87 s on 16 vCPUs (AMD EPYC)."]}}